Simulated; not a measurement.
{"formula": "MgZnSi", "space_group": "Pnma", "property": "Bader charges", "method": {"name": "r²SCAN, with Bader's analysis of the density", "program": "our DFT code", "known_error": "In our tests on over 100 crystals, our DFT code's and VASP's mean charges of an element differed by 0.01 e in the median, and by about 0.3 e at most, in perchlorates, where our DFT code's match a calculation with all the electrons."}, "notes": ["A Bader charge is not an oxidation state: in a salt it's usually smaller, and in an alloy it also counts how the atoms share the space.", "Our own script averages the atoms' charges, and gives any maximum of the density on a bond between two like atoms of a non-metal or metalloid to those atoms.", "Electrons between the atoms, as in an electride, count as an atom's unless the density has a maximum there."], "structure": {"cell": {"a": 6.833, "b": 4.012, "c": 7.39}, "sites": [["Mg", "4c", 0.0285, 0.25, 0.1728], ["Zn", "4c", 0.1375, 0.25, 0.5609], ["Si", "4c", 0.2606, 0.25, 0.878]], "relaxed_in": "r²SCAN", "starting_structure": "a calculated one from the Alexandria database"}, "values": {"mean_charges_e": {"Mg": 1.61, "Zn": -0.02, "Si": -1.58}, "mean_basin_volumes_Å3": {"Mg": 6.4, "Zn": 16.2, "Si": 28.1}}, "ground_state": {"method": "r²SCAN", "program": "our DFT code", "energy_above_hull_meV_per_atom": 72, "magnetic_order": "none"}, "run_times": {"this_property": ["Our DFT code, r²SCAN single point with Bader charges (12 atoms, 450 k-points): 9 s on 16 vCPUs (AMD EPYC)."]}}